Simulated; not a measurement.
{"formula": "CsSb2", "space_group": "C2/m", "property": "refractive index and optical absorption", "method": {"name": "r²SCAN+rVV10 by independent particles, moved to HSE06's gap, without excitons, local fields, phonons or spin–orbit coupling", "program": "dft", "known_error": "In our tests on 54 crystals with direct gaps over 1.2 eV, it missed the refractive index measured below the gap by 3% on average, while Abbe numbers were about a quarter too high, and absorption near the edge was often only half the measured."}, "notes": ["If p, d or f levels of Sb form a band edge, spin–orbit coupling mixes them, which can brighten a weak or forbidden transition, though not one that parity forbids, and can shrink the spread between polarisations.", "The onsets share the error of HSE06's gap. In our tests on 150 semiconductors to which it gave 1 to 4 eV, HSE06 missed the measured gap by 0.3 eV on average, and was up to about 1 eV too narrow in ionic ones.", "Coordinates of k are in the reciprocal axes of the conventional cell.", "The remaining notes are on the crystal's structure and ground state.", "Without spin–orbit coupling, a narrow gap in r²SCAN+rVV10 of a compound of Sb, Te, Hg or Tl can be too wide as well as too narrow."], "caution": "Some of these results are doubtful; see the notes after them.", "values": {"refractive_index_at_long_wavelengths": 2.9, "electronic_permittivity": 8.39, "refractive_index_at_589_nm": 3.86, "refractive_index_at_589_nm_by_polarisation": {"at 18° from a": 3.05, "at 33° from c": 4.1, "along b": 4.34}, "birefringence_at_long_wavelengths": 0.59, "birefringence_at_589_nm": 1.287, "abbe_number": null, "onset_of_direct_absorption_at_1_per_μm_eV": 1.63, "onset_above_band_gap_eV": 0.5, "onset_of_direct_absorption_at_10_per_μm_eV": 2.04, "direct_absorption_at_589_nm_per_μm": 13, "efficiency_of_an_ideal_solar_cell_0.5_μm_thick_by_direct_absorption_percent": 21.0}, "structure": {"cell": {"a": 14.588, "b": 4.182, "c": 8.795, "beta": 105.86}, "sites": [["Cs", "4i", 0.1655, 0, 0.2022], ["Sb", "4i", 0.0924, 0, 0.61], ["Sb", "4i", 0.4352, 0, 0.1895]], "relaxed_in": "r²SCAN+rVV10", "starting_structure": "a calculated one from the Alexandria database"}, "ground_state": {"method": "r²SCAN+rVV10", "program": "dft", "energy_above_hull_meV_per_atom": 0, "magnetic_order": "none"}, "notes_on_the_results": {"notes": ["Every transition is moved up by 0.31 eV, which makes the least direct gap 1.26 eV, as in HSE06. The band gap in HSE06 is 1.13 eV, and without phonons nothing is absorbed between the two.", "The transition across r²SCAN+rVV10's least direct gap, at the zone-boundary point k = (1, 0, 0), is forbidden or nearly so: its Kane energy 2|p|²/m is under 0.01 eV. The first transition at that point whose mean Kane energy is 1 eV or more lies 1.11 eV higher.", "Direct absorption that is under 1 per μm, but can still matter in a thick piece, begins at the least direct gap of 1.26 eV.", "Some polarisation reaches 1 per μm at 1.53 eV, and at 1.65 eV all of them do, a spread of 0.12 eV. The first polarisation lies along b and the last nearly perpendicular to the bc plane, 90° apart.", "Up to 8 eV, the mean ε₂, smoothed by 0.1 eV, has peaks of 8.4 at 2.6 eV and 11 at 3.8 eV.", "Light of 589 nm lies above the direct gap, so the index there is the real part of a complex one, which we haven't tested and which can change fast with the wavelength. The mean index doesn't rise from 656 nm to 486, where it is 3.59 and 3.39, so it has no Abbe number.", "Sunlight (AM1.5G) offers 43.4 mA/cm² above the band gap of 1.13 eV, of which a film 500 nm thick on a mirror, with no reflection at its front, absorbs 27.6 by direct transitions. With only the radiative loss of a perfect absorber with that gap, a film's efficiency would be 21.0%.", "Spin–orbit coupling, which is left out, narrows the least direct gap by 0.05 eV, and may move the onsets by as much."]}, "run_times": {"this_property": ["HSE06 single point with band energies (6 atoms, 60 k-points, bands at 6 k-points): 35 s on 16 vCPUs (Intel Xeon).", "r²SCAN+rVV10 single point with independent-particle optics (6 atoms, 144 k-points, 72-point k-mesh for the optics, 83 bands, k·p interpolation between the k-points): 75 s on 4 vCPUs (Intel Xeon).", "r²SCAN+rVV10 single point with independent-particle optics (6 atoms, 144 k-points, 1 k-point for the optics, 12 empty bands): 50 s on 4 vCPUs (Intel Xeon).", "Together these used 18 vCPU-minutes."]}}